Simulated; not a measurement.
{"formula": "Mg6Pt5", "space_group": "Cmmm", "property": "electric field gradients and quadrupole couplings", "method": {"name": "r²SCAN", "program": "dft", "known_error": "These runs use's own PAW data, which differ from the ground state's."}, "notes": ["The gradients are for atoms at rest. Vzz is the tensor's principal value of largest size. A coupling is the size of eQVzz/h, for the isotope's tabulated quadrupole moment Q (Stone, IAEA, INDC(NDS)-0833, 2021). A site's number counts its element's sites in the structure's order.", "Spin–orbit coupling is left out, which can move the gradients at and beside Pt. In our tests it moved some heavy elements' by next to nothing, and Bi's in Bi₂Se₃ by over half."], "caution": "Some of these results are doubtful; see the notes after them.", "values": {"sites": {"Mg1": {"Vzz_1e21_V_per_m2": -1.68, "asymmetry": 0.88, "isotope": "25Mg", "quadrupole_coupling_size_MHz": 8.09, "highest_NQR_line_MHz": 2.18}, "Mg2": {"Vzz_1e21_V_per_m2": 1.32, "asymmetry": 0.34, "isotope": "25Mg", "quadrupole_coupling_size_MHz": 6.35, "highest_NQR_line_MHz": 1.86}, "Pt1": {"Vzz_1e21_V_per_m2": 20.0, "asymmetry": 0.02, "Vzz_axis": "along c"}, "Pt2": {"Vzz_1e21_V_per_m2": -11.3, "asymmetry": 0.02, "Vzz_axis": "along c (towards a neighbouring Pt)"}, "Pt3": {"Vzz_1e21_V_per_m2": -10.6, "asymmetry": 0.17, "Vzz_axis": "along c (towards a neighbouring Pt)"}}}, "structure": {"cell": {"a": 4.514, "b": 13.547, "c": 6.013}, "sites": [["Mg", "4k", 0, 0, 0.2568], ["Mg", "8n", 0, 0.3347, 0.2507], ["Pt", "2b", 0.5, 0, 0], ["Pt", "4i", 0, 0.1638, 0], ["Pt", "4j", 0, 0.1676, 0.5]], "relaxed_in": "r²SCAN", "starting_structure": "a calculated one from the Alexandria database"}, "ground_state": {"method": "r²SCAN", "program": "dft", "energy_above_hull_meV_per_atom": 39, "magnetic_order": "none"}, "notes_on_the_results": {"notes": ["By Löwdin's projections in the DFT code, Pt1's d orbitals hold 9.53 electrons, and dxy + dx²−y² − (dxz + dyz)/2 − dz² is −0.09, with z along the axis of Vzz; Pt2's d orbitals hold 9.42 electrons, and dxy + dx²−y² − (dxz + dyz)/2 − dz² is +0.06, with z along the axis of Vzz; Pt3's d orbitals hold 9.47 electrons, and dxy + dx²−y² − (dxz + dyz)/2 − dz² is +0.10, with z along the axis of Vzz. These counts move charge from anions to cations, so they compare only between sites with like neighbours, and to about 0.03 electron. A positive imbalance makes Vzz more positive, but uneven p orbitals, which aren't counted, often outweigh it.", "The gradient at Pt1, Pt2 and Pt3 is what is left of large parts that cancel.", "At Mg1 and Mg2, a coarser mesh of k-points may change the gradient by up to a quarter, or by 0.04 × 10²¹ V/m² where it is small.", "We haven't compared a gradient at Pt1, Pt2 and Pt3 with measurement, so the known error doesn't cover it.", "Where the asymmetry is near 1, Vzz's sign and axis say little."]}, "run_times": {"this_property": ["r²SCAN single point with electric field gradients (11 atoms, 1,050 k-points): 62 s on 4 vCPUs (Intel Xeon).", "r²SCAN single point with electric field gradients on a coarser k-mesh as a check (11 atoms, 480 k-points): 35 s on 4 vCPUs (Intel Xeon).", "r²SCAN single point (11 atoms, 480 k-points): 60 s on 4 vCPUs (AMD EPYC).", "Together these used 10 vCPU-minutes."]}}